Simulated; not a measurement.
{"material": "amorphous Ca₀.₇Al₀.₃O₀.₈₄N₀.₂₁ on GaN", "family": "amorphous insulators on GaN and silicon carbide", "design": {"channel": "GaN", "host": "Ca", "guest": "Al", "share": 0.3, "nitrogen": 0.2}, "what": "one periodic stack of amorphous Ca₀.₇Al₀.₃O₀.₈₄N₀.₂₁ and GaN(0001), with two interfaces", "formula": "Al18Ca42Ga120H18N134O57", "method": "Quenched from the melt with the learned potential PET-MAD, and partly relaxed in r²SCAN with the channel's inner planes held. The barriers use this stack's line-up, HSE06 edges for the channel, and dielectric-dependent PBE0 edges for the vibrating glass. The channel is two mirrored halves, whose backs are capped with hydrogen and face each other across a gap.", "check_against_measurements": {"summary": "Barriers for holes were compared with 18 photoemission values from three groups, mostly of simple oxides on GaN. A change of insulator within one group's values was 0.63 eV off, against 1.03 eV for predicting no change, but among the metal oxides alone it was hardly better than predicting no change. Barriers for electrons failed the same check (1.6 eV off, no better than no change), and oxynitrides, the interface's own dipole and the other properties are unchecked.", "properties": {"barrier for holes": {"bar": "missed, with an error in a change of 0.63 eV, where 0.5 was allowed and predicting no change gives 1.03", "least_change_taken_as_resolved": "0.65 eV"}}, "failed": {"barrier for electrons": "an error in a change of 1.63 eV, against a bar of 0.50 and 1.60 for predicting no change"}}, "known_limit": "Against 12 measured cases on GaN and SiC, ten of this method's conduction edges were within about 0.8 eV, as often high as low. MgO's was about 3 eV too low, and that of an oxide of Al and Ti 1.5 eV too high. So a change in the barrier for electrons between insulators was no better than predicting none.", "caveats": ["By our own rule, a cell is partly crystallised if its cations' strongest Bragg peak is over half a perfect crystal's. Glassy ones have 0.15 to 0.4 of it, and some lie between.", "The hybrid's gaps of these glasses can miss those of real films by about 2 eV either way. Silica's is 9.9 eV against a measured 8.9 (Afanas'ev and Stesmans, 2000), and MgO's barriers on GaN are 2.3 eV for holes and 0.1 for electrons, against a measured 1.2 and 2.8 (Supardan and colleagues, 2019)."], "quench_ps": 13.8, "partly_crystallised": false, "strongest_bragg_peak_of_the_cations": 0.171, "barriers_ev": {"electrons": 0.848, "holes": -0.165}, "r2scan_gap_at_one_k_point_ev": 0.011, "largest_force_left_ev_angstrom": 0.337, "structure_from_learned_potential": {"lattice_angstrom": [[9.567, 5.524, 0.0], [-9.567, 5.524, 0.0], [0.0, 0.0, 51.203]], "sites_fractional": [["Ga", 0.9973, 0.4975, 0.55], ["Ga", 0.1736, 0.8416, 0.5483], ["Ga", 0.9994, 0.0116, 0.5508], ["Ga", 0.1596, 0.3264, 0.5409], ["Ga", 0.3278, 0.6645, 0.5401], ["Ga", 0.336, 0.1706, 0.5489], ["Ga", 0.4971, 0.5141, 0.5506], ["Ga", 0.6654, 0.8486, 0.5484], ["Ga", 0.5225, 0.0012, 0.5453], ["Ga", 0.6576, 0.3296, 0.549], ["Ga", 0.8309, 0.6645, 0.5501], ["Ga", 0.811, 0.1461, 0.5487], ["N", 0.1609, 0.6663, 0.5358], ["N", 0.347, 0.0065, 0.537], ["N", 0.1698, 0.1652, 0.5349], ["N", 0.3258, 0.4963, 0.5346], ["N", 0.4939, 0.8253, 0.5327], ["N", 0.4967, 0.3435, 0.537], ["N", 0.6672, 0.6761, 0.5366], ["N", 0.8371, 0.0005, 0.534], ["N", 0.6692, 0.1761, 0.533], ["N", 0.8314, 0.4972, 0.5369], ["N", 0.0023, 0.8395, 0.5381], ["N", 0.9895, 0.3245, 0.5377], ["Ga", 0.1636, 0.6667, 0.4965], ["Ga", 0.3356, 0.0013, 0.4977], ["Ga", 0.1666, 0.1634, 0.4964], ["Ga", 0.335, 0.4992, 0.4955], ["Ga", 0.5016, 0.834, 0.495], ["Ga", 0.5001, 0.3349, 0.4981], ["Ga", 0.6676, 0.6686, 0.4981], ["Ga", 0.8345, 1.0, 0.4968], ["Ga", 0.6677, 0.1691, 0.496], ["Ga", 0.8321, 0.4995, 0.4982], ["Ga", 0.9989, 0.8341, 0.4986], ["Ga", 0.9957, 0.3319, 0.4972], ["N", 0.0, 0.5, 0.4847], ["N", 0.1667, 0.8333, 0.4847], ["N", 0.0, 0.0, 0.4847], ["N", 0.1667, 0.3333, 0.4847], ["N", 0.3333, 0.6667, 0.4847], ["N", 0.3333, 0.1667, 0.4847], ["N", 0.5, 0.5, 0.4847], ["N", 0.6667, 0.8333, 0.4847], ["N", 0.5, 0.0, 0.4847], ["N", 0.6667, 0.3333, 0.4847], ["N", 0.8333, 0.6667, 0.4847], ["N", 0.8333, 0.1667, 0.4847], ["Ga", 0.0, 0.5, 0.4465], ["Ga", 0.1667, 0.8333, 0.4465], ["Ga", 0.0, 0.0, 0.4465], ["Ga", 0.1667, 0.3333, 0.4465], ["Ga", 0.3333, 0.6667, 0.4465], ["Ga", 0.3333, 0.1667, 0.4465], ["Ga", 0.5, 0.5, 0.4465], ["Ga", 0.6667, 0.8333, 0.4465], ["Ga", 0.5, 0.0, 0.4465], ["Ga", 0.6667, 0.3333, 0.4465], ["Ga", 0.8333, 0.6667, 0.4465], ["Ga", 0.8333, 0.1667, 0.4465], ["N", 0.1667, 0.6667, 0.434], ["N", 0.3333, 1.0, 0.434], ["N", 0.1667, 0.1667, 0.434], ["N", 0.3333, 0.5, 0.434], ["N", 0.5, 0.8333, 0.434], ["N", 0.5, 0.3333, 0.434], ["N", 0.6667, 0.6667, 0.434], ["N", 0.8333, 1.0, 0.434], ["N", 0.6667, 0.1667, 0.434], ["N", 0.8333, 0.5, 0.434], ["N", 0.0, 0.8333, 0.434], ["N", 1.0, 0.3333, 0.434], ["Ga", 0.1667, 0.6667, 0.3958], ["Ga", 0.3333, 1.0, 0.3958], ["Ga", 0.1667, 0.1667, 0.3958], ["Ga", 0.3333, 0.5, 0.3958], ["Ga", 0.5, 0.8333, 0.3958], ["Ga", 0.5, 0.3333, 0.3958], ["Ga", 0.6667, 0.6667, 0.3958], ["Ga", 0.8333, 1.0, 0.3958], ["Ga", 0.6667, 0.1667, 0.3958], ["Ga", 0.8333, 0.5, 0.3958], ["Ga", 0.0, 0.8333, 0.3958], ["Ga", 1.0, 0.3333, 0.3958], ["N", 0.0, 0.5, 0.3833], ["N", 0.1667, 0.8333, 0.3833], ["N", 0.0, 0.0, 0.3833], ["N", 0.1667, 0.3333, 0.3833], ["N", 0.3333, 0.6667, 0.3833], ["N", 0.3333, 0.1667, 0.3833], ["N", 0.5, 0.5, 0.3833], ["N", 0.6667, 0.8333, 0.3833], ["N", 0.5, 0.0, 0.3833], ["N", 0.6667, 0.3333, 0.3833], ["N", 0.8333, 0.6667, 0.3833], ["N", 0.8333, 0.1667, 0.3833], ["Ga", 0.0, 0.5, 0.3451], ["Ga", 0.1667, 0.8333, 0.3451], ["Ga", 0.0, 0.0, 0.3451], ["Ga", 0.1667, 0.3333, 0.3451], ["Ga", 0.3333, 0.6667, 0.3451], ["Ga", 0.3333, 0.1667, 0.3451], ["Ga", 0.5, 0.5, 0.3451], ["Ga", 0.6667, 0.8333, 0.3451], ["Ga", 0.5, 0.0, 0.3451], ["Ga", 0.6667, 0.3333, 0.3451], ["Ga", 0.8333, 0.6667, 0.3451], ["Ga", 0.8333, 0.1667, 0.3451], ["N", 0.1667, 0.6667, 0.3326], ["N", 0.3333, 1.0, 0.3326], ["N", 0.1667, 0.1667, 0.3326], ["N", 0.3333, 0.5, 0.3326], ["N", 0.5, 0.8333, 0.3326], ["N", 0.5, 0.3333, 0.3326], ["N", 0.6667, 0.6667, 0.3326], ["N", 0.8333, 1.0, 0.3326], ["N", 0.6667, 0.1667, 0.3326], ["N", 0.8333, 0.5, 0.3326], ["N", 0.0, 0.8333, 0.3326], ["N", 1.0, 0.3333, 0.3326], ["H", 0.3333, 1.0, 0.3127], ["H", 0.1667, 0.1667, 0.3127], ["H", 0.3333, 0.5, 0.3127], ["H", 0.5, 0.8333, 0.3127], ["H", 0.6667, 0.6667, 0.3127], ["H", 0.6667, 0.1667, 0.3127], ["H", 0.8333, 0.5, 0.3127], ["H", 0.0, 0.8333, 0.3127], ["H", 1.0, 0.3333, 0.3127], ["Ga", 0.0035, 0.5019, 0.001], ["Ga", 0.1704, 0.8266, 0.0016], ["Ga", 0.0025, 0.9993, 0.9998], ["Ga", 0.1722, 0.3346, 0.0074], ["Ga", 0.3337, 0.6575, 0.9993], ["Ga", 0.34, 0.1718, 0.9987], ["Ga", 0.5164, 0.5044, 0.9934], ["Ga", 0.672, 0.8391, 0.9987], ["Ga", 0.5024, 0.0003, 0.0065], ["Ga", 0.6691, 0.3358, 0.996], ["Ga", 0.8365, 0.6681, 0.0073], ["Ga", 0.838, 0.1684, 0.9996], ["N", 0.1711, 0.662, 0.0138], ["N", 0.3341, 0.0003, 0.0125], ["N", 0.1701, 0.1655, 0.0128], ["N", 0.3454, 0.4984, 0.0119], ["N", 0.4993, 0.8294, 0.0117], ["N", 0.5068, 0.3385, 0.011], ["N", 0.6698, 0.6713, 0.012], ["N", 0.8367, 0.0027, 0.0124], ["N", 0.6704, 0.1687, 0.0121], ["N", 0.8362, 0.4997, 0.013], ["N", 0.0063, 0.8341, 0.0133], ["N", 0.0036, 0.3352, 0.0131], ["Ga", 0.1673, 0.6657, 0.0513], ["Ga", 0.3324, 0.0007, 0.0514], ["Ga", 0.1674, 0.1648, 0.0514], ["Ga", 0.3376, 0.5017, 0.0508], ["Ga", 0.4999, 0.8313, 0.051], ["Ga", 0.5016, 0.3354, 0.0492], ["Ga", 0.6643, 0.6664, 0.0508], ["Ga", 0.8335, 0.0002, 0.0505], ["Ga", 0.6688, 0.1693, 0.0509], ["Ga", 0.833, 0.4979, 0.0514], ["Ga", 0.0019, 0.8348, 0.0518], ["Ga", 0.9991, 0.3334, 0.0517], ["N", 0.0, 0.5, 0.0632], ["N", 0.1667, 0.8333, 0.0632], ["N", 0.0, 0.0, 0.0632], ["N", 0.1667, 0.3333, 0.0632], ["N", 0.3333, 0.6667, 0.0632], ["N", 0.3333, 0.1667, 0.0632], ["N", 0.5, 0.5, 0.0632], ["N", 0.6667, 0.8333, 0.0632], ["N", 0.5, 0.0, 0.0632], ["N", 0.6667, 0.3333, 0.0632], ["N", 0.8333, 0.6667, 0.0632], ["N", 0.8333, 0.1667, 0.0632], ["Ga", 0.0, 0.5, 0.1014], ["Ga", 0.1667, 0.8333, 0.1014], ["Ga", 0.0, 0.0, 0.1014], ["Ga", 0.1667, 0.3333, 0.1014], ["Ga", 0.3333, 0.6667, 0.1014], ["Ga", 0.3333, 0.1667, 0.1014], ["Ga", 0.5, 0.5, 0.1014], ["Ga", 0.6667, 0.8333, 0.1014], ["Ga", 0.5, 0.0, 0.1014], ["Ga", 0.6667, 0.3333, 0.1014], ["Ga", 0.8333, 0.6667, 0.1014], ["Ga", 0.8333, 0.1667, 0.1014], ["N", 0.1667, 0.6667, 0.1139], ["N", 0.3333, 1.0, 0.1139], ["N", 0.1667, 0.1667, 0.1139], ["N", 0.3333, 0.5, 0.1139], ["N", 0.5, 0.8333, 0.1139], ["N", 0.5, 0.3333, 0.1139], ["N", 0.6667, 0.6667, 0.1139], ["N", 0.8333, 1.0, 0.1139], ["N", 0.6667, 0.1667, 0.1139], ["N", 0.8333, 0.5, 0.1139], ["N", 0.0, 0.8333, 0.1139], ["N", 1.0, 0.3333, 0.1139], ["Ga", 0.1667, 0.6667, 0.1522], ["Ga", 0.3333, 1.0, 0.1522], ["Ga", 0.1667, 0.1667, 0.1522], ["Ga", 0.3333, 0.5, 0.1522], ["Ga", 0.5, 0.8333, 0.1522], ["Ga", 0.5, 0.3333, 0.1522], ["Ga", 0.6667, 0.6667, 0.1522], ["Ga", 0.8333, 1.0, 0.1522], ["Ga", 0.6667, 0.1667, 0.1522], ["Ga", 0.8333, 0.5, 0.1522], ["Ga", 0.0, 0.8333, 0.1522], ["Ga", 1.0, 0.3333, 0.1522], ["N", 0.0, 0.5, 0.1647], ["N", 0.1667, 0.8333, 0.1647], ["N", 0.0, 0.0, 0.1647], ["N", 0.1667, 0.3333, 0.1647], ["N", 0.3333, 0.6667, 0.1647], ["N", 0.3333, 0.1667, 0.1647], ["N", 0.5, 0.5, 0.1647], ["N", 0.6667, 0.8333, 0.1647], ["N", 0.5, 0.0, 0.1647], ["N", 0.6667, 0.3333, 0.1647], ["N", 0.8333, 0.6667, 0.1647], ["N", 0.8333, 0.1667, 0.1647], ["Ga", 0.0, 0.5, 0.2029], ["Ga", 0.1667, 0.8333, 0.2029], ["Ga", 0.0, 0.0, 0.2029], ["Ga", 0.1667, 0.3333, 0.2029], ["Ga", 0.3333, 0.6667, 0.2029], ["Ga", 0.3333, 0.1667, 0.2029], ["Ga", 0.5, 0.5, 0.2029], ["Ga", 0.6667, 0.8333, 0.2029], ["Ga", 0.5, 0.0, 0.2029], ["Ga", 0.6667, 0.3333, 0.2029], ["Ga", 0.8333, 0.6667, 0.2029], ["Ga", 0.8333, 0.1667, 0.2029], ["N", 0.1667, 0.6667, 0.2154], ["N", 0.3333, 1.0, 0.2154], ["N", 0.1667, 0.1667, 0.2154], ["N", 0.3333, 0.5, 0.2154], ["N", 0.5, 0.8333, 0.2154], ["N", 0.5, 0.3333, 0.2154], ["N", 0.6667, 0.6667, 0.2154], ["N", 0.8333, 1.0, 0.2154], ["N", 0.6667, 0.1667, 0.2154], ["N", 0.8333, 0.5, 0.2154], ["N", 0.0, 0.8333, 0.2154], ["N", 1.0, 0.3333, 0.2154], ["H", 0.3333, 1.0, 0.2353], ["H", 0.1667, 0.1667, 0.2353], ["H", 0.3333, 0.5, 0.2353], ["H", 0.5, 0.8333, 0.2353], ["H", 0.6667, 0.6667, 0.2353], ["H", 0.6667, 0.1667, 0.2353], ["H", 0.8333, 0.5, 0.2353], ["H", 0.0, 0.8333, 0.2353], ["H", 1.0, 0.3333, 0.2353], ["O", 0.5531, 0.7493, 0.8119], ["O", 0.4668, 0.6978, 0.6707], ["Ca", 0.3324, 0.4491, 0.9358], ["Ca", 0.2727, 0.3969, 0.6625], ["Ca", 0.6018, 0.9536, 0.8865], ["Al", 0.9864, 0.9676, 0.8005], ["Ca", 0.2556, 0.6739, 0.7479], ["O", 0.1963, 0.6772, 0.9193], ["O", 0.1235, 0.6597, 0.839], ["Ca", 0.1781, 0.6908, 0.6096], ["Ca", 0.2137, 0.3832, 0.7254], ["Al", 0.8514, 0.3405, 0.9512], ["O", 0.6456, 0.4292, 0.6376], ["Al", 0.0116, 0.4727, 0.7125], ["O", 0.4003, 0.8842, 0.6278], ["Ca", 0.7892, 0.6529, 0.6476], ["O", 0.5838, 0.164, 0.8979], ["Ca", 0.4333, 0.0349, 0.5959], ["Al", 0.0656, 0.0241, 0.7527], ["N", 0.7269, 0.6213, 0.6908], ["N", 0.1813, 0.9969, 0.9013], ["O", 0.6984, 0.7992, 0.8649], ["N", 0.0072, 0.4256, 0.7473], ["N", 0.8102, 0.6426, 0.5868], ["N", 0.8491, 0.9837, 0.8154], ["Ca", 0.9894, 0.2408, 0.7734], ["O", 0.3851, 0.7985, 0.8788], ["O", 0.2609, 0.4913, 0.8968], ["O", 0.2804, 0.9497, 0.8469], ["N", 0.1609, 0.5078, 0.6931], ["Ca", 0.0043, 0.8405, 0.6008], ["O", 0.3716, 0.5494, 0.7521], ["Al", 0.0229, 0.0315, 0.6589], ["N", 0.0015, 0.1377, 0.9018], ["Al", 0.6883, 0.8703, 0.8344], ["Al", 0.6688, 0.6702, 0.5942], ["O", 0.1704, 0.7933, 0.9665], ["O", 0.0813, 0.8804, 0.8075], ["Ca", 0.4608, 0.706, 0.6248], ["Ca", 0.3691, 0.9908, 0.7187], ["N", 0.9938, 0.5665, 0.7409], ["O", 0.2945, 0.8114, 0.6853], ["Ca", 0.8745, 0.0311, 0.9412], ["Ca", 0.9195, 0.8953, 0.8847], ["O", 0.065, 0.1591, 0.7349], ["Al", 0.646, 0.958, 0.7279], ["N", 0.5523, 0.5389, 0.9571], ["O", 0.8985, 0.2995, 0.6347], ["O", 0.864, 0.1996, 0.9642], ["Ca", 0.7767, 0.561, 0.9355], ["Ca", 0.5015, 0.261, 0.9344], ["Al", 0.1678, 0.6466, 0.9525], ["Ca", 0.4787, 0.3646, 0.6058], ["O", 0.673, 0.0255, 0.6963], ["O", 0.9137, 0.8776, 0.7686], ["O", 0.636, 0.9936, 0.8447], ["Ca", 0.1787, 0.8011, 0.8858], ["N", 0.7, 0.3517, 0.9606], ["O", 0.6795, 0.8218, 0.7289], ["Ca", 0.1713, 0.969, 0.9458], ["Ca", 0.8015, 0.4267, 0.6063], ["Ca", 0.2178, 0.1332, 0.7022], ["O", 0.3162, 0.1577, 0.586], ["O", 0.7242, 0.0764, 0.7567], ["Ca", 0.3581, 0.5604, 0.7948], ["O", 0.852, 0.9951, 0.6536], ["O", 0.6144, 0.2774, 0.5839], ["Ca", 0.3864, 0.1227, 0.8762], ["Ca", 0.9877, 0.4953, 0.6581], ["O", 0.985, 0.7693, 0.8606], ["Al", 0.5483, 0.0422, 0.765], ["O", 0.8683, 0.3647, 0.9174], ["Ca", 0.9943, 0.7106, 0.7753], ["Ca", 0.407, 0.8552, 0.8294], ["Al", 0.2906, 0.6583, 0.6747], ["O", 0.3819, 0.375, 0.699], ["O", 0.4633, 0.9996, 0.7942], ["O", 0.401, 0.1081, 0.6799], ["O", 0.2006, 0.8573, 0.5839], ["O", 0.121, 0.0196, 0.6318], ["O", 0.2485, 0.3077, 0.6202], ["Ca", 0.1982, 0.8964, 0.6572], ["Ca", 0.4999, 0.9807, 0.6668], ["O", 0.0041, 0.9845, 0.9651], ["Ca", 0.7996, 0.0104, 0.6107], ["O", 0.0444, 0.3702, 0.8117], ["O", 0.3377, 0.1634, 0.9636], ["O", 0.6717, 0.8593, 0.9632], ["O", 0.2915, 0.6062, 0.9649], ["Al", 0.6169, 0.7154, 0.9424], ["O", 0.4749, 0.8953, 0.7421], ["N", 0.1756, 0.9558, 0.7416], ["Ca", 0.3, 0.0552, 0.7828], ["O", 0.0242, 0.4971, 0.5858], ["O", 0.8524, 0.3713, 0.6956], ["O", 0.0387, 0.9189, 0.6814], ["O", 0.9131, 0.5429, 0.8053], ["O", 0.7031, 0.4669, 0.8928], ["O", 0.6924, 0.7715, 0.622], ["Al", 0.7398, 0.3253, 0.8927], ["O", 0.5301, 0.1717, 0.7488], ["O", 0.2203, 0.6522, 0.7908], ["O", 0.0028, 0.5025, 0.9637], ["N", 0.0059, 0.0659, 0.5868], ["O", 0.0975, 0.1952, 0.674], ["O", 0.3493, 0.291, 0.9063], ["O", 0.4937, 0.7004, 0.9181], ["Al", 0.1725, 0.1422, 0.6051], ["Ca", 0.8677, 0.5434, 0.8485], ["Ca", 0.0801, 0.3586, 0.6091], ["Al", 0.1149, 0.82, 0.8364], ["Al", 0.3352, 0.6683, 0.9023], ["Ca", 0.5925, 0.6056, 0.888], ["O", 0.7612, 0.751, 0.9207], ["Al", 0.1731, 0.1563, 0.9027], ["Ca", 0.5782, 0.3667, 0.6797], ["Ca", 0.7025, 0.8576, 0.776], ["Ca", 0.9413, 0.7453, 0.7115], ["Ca", 0.8425, 0.1889, 0.8333], ["Ca", 0.7617, 0.3263, 0.7397], ["O", 0.0141, 0.6903, 0.6365], ["N", 0.6548, 0.9965, 0.5735], ["O", 0.2251, 0.571, 0.6408], ["Al", 0.0723, 0.5429, 0.8107], ["Ca", 0.7012, 0.8271, 0.6818], ["N", 0.4872, 0.5658, 0.586], ["Ca", 0.0329, 0.3563, 0.8911], ["Ca", 0.8842, 0.1911, 0.6761], ["O", 0.1213, 0.1184, 0.7842], ["O", 0.8412, 0.3369, 0.8647], ["Ca", 0.5363, 0.589, 0.7178]]}, "structure_after_r2scan": {"lattice_angstrom": [[9.567, 5.524, 0.0], [-9.567, 5.524, 0.0], [0.0, 0.0, 51.203]], "sites_fractional": [["Ga", 0.9963, 0.4981, 0.5498], ["Ga", 0.1694, 0.8375, 0.5486], ["Ga", 0.9976, 0.0104, 0.5506], ["Ga", 0.1613, 0.3288, 0.5411], ["Ga", 0.3286, 0.667, 0.5502], ["Ga", 0.3328, 0.1685, 0.549], ["Ga", 0.4945, 0.5105, 0.5504], ["Ga", 0.6624, 0.8483, 0.5479], ["Ga", 0.5211, 0.9976, 0.5455], ["Ga", 0.6554, 0.3274, 0.5492], ["Ga", 0.829, 0.6621, 0.5496], ["Ga", 0.8106, 0.1454, 0.549], ["N", 0.1602, 0.6656, 0.5361], ["N", 0.3447, 0.0047, 0.5374], ["N", 0.168, 0.1649, 0.5348], ["N", 0.3257, 0.4996, 0.5353], ["N", 0.4902, 0.8221, 0.5329], ["N", 0.4946, 0.3399, 0.5367], ["N", 0.6654, 0.6748, 0.5366], ["N", 0.8354, 0.9998, 0.5338], ["N", 0.6674, 0.1739, 0.5332], ["N", 0.8283, 0.4945, 0.5364], ["N", 0.9998, 0.8383, 0.5376], ["N", 0.9891, 0.3241, 0.5375], ["Ga", 0.1665, 0.6668, 0.4979], ["Ga", 0.3353, 0.0006, 0.4981], ["Ga", 0.1666, 0.1641, 0.4966], ["Ga", 0.3351, 0.5025, 0.497], ["Ga", 0.4988, 0.8312, 0.496], ["Ga", 0.4997, 0.3349, 0.4983], ["Ga", 0.6671, 0.6686, 0.4983], ["Ga", 0.8339, 0.9997, 0.4968], ["Ga", 0.6673, 0.1686, 0.4963], ["Ga", 0.8323, 0.4991, 0.4982], ["Ga", 0.9992, 0.8339, 0.4988], ["Ga", 0.9957, 0.332, 0.4975], ["N", 0.0, 0.5, 0.4847], ["N", 0.1667, 0.8333, 0.4847], ["N", 0.0, 0.0, 0.4847], ["N", 0.1667, 0.3333, 0.4847], ["N", 0.3333, 0.6667, 0.4847], ["N", 0.3333, 0.1667, 0.4847], ["N", 0.5, 0.5, 0.4847], ["N", 0.6667, 0.8333, 0.4847], ["N", 0.5, 0.0, 0.4847], ["N", 0.6667, 0.3333, 0.4847], ["N", 0.8333, 0.6667, 0.4847], ["N", 0.8333, 0.1667, 0.4847], ["Ga", 0.0, 0.5, 0.4465], ["Ga", 0.1667, 0.8333, 0.4465], ["Ga", 0.0, 0.0, 0.4465], ["Ga", 0.1667, 0.3333, 0.4465], ["Ga", 0.3333, 0.6667, 0.4465], ["Ga", 0.3333, 0.1667, 0.4465], ["Ga", 0.5, 0.5, 0.4465], ["Ga", 0.6667, 0.8333, 0.4465], ["Ga", 0.5, 0.0, 0.4465], ["Ga", 0.6667, 0.3333, 0.4465], ["Ga", 0.8333, 0.6667, 0.4465], ["Ga", 0.8333, 0.1667, 0.4465], ["N", 0.1667, 0.6667, 0.434], ["N", 0.3333, 1.0, 0.434], ["N", 0.1667, 0.1667, 0.434], ["N", 0.3333, 0.5, 0.434], ["N", 0.5, 0.8333, 0.434], ["N", 0.5, 0.3333, 0.434], ["N", 0.6667, 0.6667, 0.434], ["N", 0.8333, 1.0, 0.434], ["N", 0.6667, 0.1667, 0.434], ["N", 0.8333, 0.5, 0.434], ["N", 0.0, 0.8333, 0.434], ["N", 1.0, 0.3333, 0.434], ["Ga", 0.1667, 0.6667, 0.3958], ["Ga", 0.3333, 1.0, 0.3958], ["Ga", 0.1667, 0.1667, 0.3958], ["Ga", 0.3333, 0.5, 0.3958], ["Ga", 0.5, 0.8333, 0.3958], ["Ga", 0.5, 0.3333, 0.3958], ["Ga", 0.6667, 0.6667, 0.3958], ["Ga", 0.8333, 1.0, 0.3958], ["Ga", 0.6667, 0.1667, 0.3958], ["Ga", 0.8333, 0.5, 0.3958], ["Ga", 0.0, 0.8333, 0.3958], ["Ga", 1.0, 0.3333, 0.3958], ["N", 0.0, 0.5, 0.3833], ["N", 0.1667, 0.8333, 0.3833], ["N", 0.0, 0.0, 0.3833], ["N", 0.1667, 0.3333, 0.3833], ["N", 0.3333, 0.6667, 0.3833], ["N", 0.3333, 0.1667, 0.3833], ["N", 0.5, 0.5, 0.3833], ["N", 0.6667, 0.8333, 0.3833], ["N", 0.5, 0.0, 0.3833], ["N", 0.6667, 0.3333, 0.3833], ["N", 0.8333, 0.6667, 0.3833], ["N", 0.8333, 0.1667, 0.3833], ["Ga", 0.0, 0.5, 0.3451], ["Ga", 0.1667, 0.8333, 0.3451], ["Ga", 0.0, 0.0, 0.3451], ["Ga", 0.1667, 0.3333, 0.3451], ["Ga", 0.3333, 0.6667, 0.3451], ["Ga", 0.3333, 0.1667, 0.3451], ["Ga", 0.5, 0.5, 0.3451], ["Ga", 0.6667, 0.8333, 0.3451], ["Ga", 0.5, 0.0, 0.3451], ["Ga", 0.6667, 0.3333, 0.3451], ["Ga", 0.8333, 0.6667, 0.3451], ["Ga", 0.8333, 0.1667, 0.3451], ["N", 0.1667, 0.6667, 0.3326], ["N", 0.3333, 1.0, 0.3326], ["N", 0.1667, 0.1667, 0.3326], ["N", 0.3333, 0.5, 0.3326], ["N", 0.5, 0.8333, 0.3326], ["N", 0.5, 0.3333, 0.3326], ["N", 0.6667, 0.6667, 0.3326], ["N", 0.8333, 1.0, 0.3326], ["N", 0.6667, 0.1667, 0.3326], ["N", 0.8333, 0.5, 0.3326], ["N", 0.0, 0.8333, 0.3326], ["N", 1.0, 0.3333, 0.3326], ["H", 0.3333, 1.0, 0.3127], ["H", 0.1667, 0.1667, 0.3127], ["H", 0.3333, 0.5, 0.3127], ["H", 0.5, 0.8333, 0.3127], ["H", 0.6667, 0.6667, 0.3127], ["H", 0.6667, 0.1667, 0.3127], ["H", 0.8333, 0.5, 0.3127], ["H", 0.0, 0.8333, 0.3127], ["H", 1.0, 0.3333, 0.3127], ["Ga", 0.0009, 0.4969, 0.0014], ["Ga", 0.1672, 0.8253, 0.0009], ["Ga", 0.0034, 0.0018, 0.9993], ["Ga", 0.1703, 0.332, 0.9996], ["Ga", 0.3321, 0.6582, 0.9996], ["Ga", 0.3392, 0.1679, 0.9987], ["Ga", 0.5085, 0.5049, 0.9932], ["Ga", 0.6712, 0.8394, 0.9989], ["Ga", 0.5, 0.9997, 0.0054], ["Ga", 0.6648, 0.3352, 0.9954], ["Ga", 0.835, 0.6664, 0.0079], ["Ga", 0.8361, 0.1684, 0.9993], ["N", 0.168, 0.6615, 0.0136], ["N", 0.3311, 0.9953, 0.0131], ["N", 0.1711, 0.1652, 0.0124], ["N", 0.3418, 0.4985, 0.0117], ["N", 0.499, 0.8302, 0.0119], ["N", 0.5042, 0.339, 0.0107], ["N", 0.6686, 0.6703, 0.0117], ["N", 0.8364, 0.0029, 0.0123], ["N", 0.6675, 0.1683, 0.0118], ["N", 0.8344, 0.4984, 0.013], ["N", 0.004, 0.8339, 0.013], ["N", 0.0023, 0.3322, 0.013], ["Ga", 0.1671, 0.6658, 0.0511], ["Ga", 0.3321, 0.0003, 0.0512], ["Ga", 0.1678, 0.1672, 0.0503], ["Ga", 0.3349, 0.499, 0.0498], ["Ga", 0.4994, 0.8313, 0.0508], ["Ga", 0.501, 0.3354, 0.0489], ["Ga", 0.6631, 0.6661, 0.0506], ["Ga", 0.8339, 0.0008, 0.0502], ["Ga", 0.6685, 0.1691, 0.0505], ["Ga", 0.833, 0.4971, 0.0513], ["Ga", 0.0023, 0.8358, 0.0514], ["Ga", 0.0009, 0.3329, 0.0508], ["N", 0.0, 0.5, 0.0632], ["N", 0.1667, 0.8333, 0.0632], ["N", 0.0, 0.0, 0.0632], ["N", 0.1667, 0.3333, 0.0632], ["N", 0.3333, 0.6667, 0.0632], ["N", 0.3333, 0.1667, 0.0632], ["N", 0.5, 0.5, 0.0632], ["N", 0.6667, 0.8333, 0.0632], ["N", 0.5, 0.0, 0.0632], ["N", 0.6667, 0.3333, 0.0632], ["N", 0.8333, 0.6667, 0.0632], ["N", 0.8333, 0.1667, 0.0632], ["Ga", 0.0, 0.5, 0.1014], ["Ga", 0.1667, 0.8333, 0.1014], ["Ga", 0.0, 0.0, 0.1014], ["Ga", 0.1667, 0.3333, 0.1014], ["Ga", 0.3333, 0.6667, 0.1014], ["Ga", 0.3333, 0.1667, 0.1014], ["Ga", 0.5, 0.5, 0.1014], ["Ga", 0.6667, 0.8333, 0.1014], ["Ga", 0.5, 0.0, 0.1014], ["Ga", 0.6667, 0.3333, 0.1014], ["Ga", 0.8333, 0.6667, 0.1014], ["Ga", 0.8333, 0.1667, 0.1014], ["N", 0.1667, 0.6667, 0.1139], ["N", 0.3333, 1.0, 0.1139], ["N", 0.1667, 0.1667, 0.1139], ["N", 0.3333, 0.5, 0.1139], ["N", 0.5, 0.8333, 0.1139], ["N", 0.5, 0.3333, 0.1139], ["N", 0.6667, 0.6667, 0.1139], ["N", 0.8333, 1.0, 0.1139], ["N", 0.6667, 0.1667, 0.1139], ["N", 0.8333, 0.5, 0.1139], ["N", 0.0, 0.8333, 0.1139], ["N", 1.0, 0.3333, 0.1139], ["Ga", 0.1667, 0.6667, 0.1522], ["Ga", 0.3333, 1.0, 0.1522], ["Ga", 0.1667, 0.1667, 0.1522], ["Ga", 0.3333, 0.5, 0.1522], ["Ga", 0.5, 0.8333, 0.1522], ["Ga", 0.5, 0.3333, 0.1522], ["Ga", 0.6667, 0.6667, 0.1522], ["Ga", 0.8333, 1.0, 0.1522], ["Ga", 0.6667, 0.1667, 0.1522], ["Ga", 0.8333, 0.5, 0.1522], ["Ga", 0.0, 0.8333, 0.1522], ["Ga", 1.0, 0.3333, 0.1522], ["N", 0.0, 0.5, 0.1647], ["N", 0.1667, 0.8333, 0.1647], ["N", 0.0, 0.0, 0.1647], ["N", 0.1667, 0.3333, 0.1647], ["N", 0.3333, 0.6667, 0.1647], ["N", 0.3333, 0.1667, 0.1647], ["N", 0.5, 0.5, 0.1647], ["N", 0.6667, 0.8333, 0.1647], ["N", 0.5, 0.0, 0.1647], ["N", 0.6667, 0.3333, 0.1647], ["N", 0.8333, 0.6667, 0.1647], ["N", 0.8333, 0.1667, 0.1647], ["Ga", 0.0, 0.5, 0.2029], ["Ga", 0.1667, 0.8333, 0.2029], ["Ga", 0.0, 0.0, 0.2029], ["Ga", 0.1667, 0.3333, 0.2029], ["Ga", 0.3333, 0.6667, 0.2029], ["Ga", 0.3333, 0.1667, 0.2029], ["Ga", 0.5, 0.5, 0.2029], ["Ga", 0.6667, 0.8333, 0.2029], ["Ga", 0.5, 0.0, 0.2029], ["Ga", 0.6667, 0.3333, 0.2029], ["Ga", 0.8333, 0.6667, 0.2029], ["Ga", 0.8333, 0.1667, 0.2029], ["N", 0.1667, 0.6667, 0.2154], ["N", 0.3333, 1.0, 0.2154], ["N", 0.1667, 0.1667, 0.2154], ["N", 0.3333, 0.5, 0.2154], ["N", 0.5, 0.8333, 0.2154], ["N", 0.5, 0.3333, 0.2154], ["N", 0.6667, 0.6667, 0.2154], ["N", 0.8333, 1.0, 0.2154], ["N", 0.6667, 0.1667, 0.2154], ["N", 0.8333, 0.5, 0.2154], ["N", 0.0, 0.8333, 0.2154], ["N", 1.0, 0.3333, 0.2154], ["H", 0.3333, 1.0, 0.2353], ["H", 0.1667, 0.1667, 0.2353], ["H", 0.3333, 0.5, 0.2353], ["H", 0.5, 0.8333, 0.2353], ["H", 0.6667, 0.6667, 0.2353], ["H", 0.6667, 0.1667, 0.2353], ["H", 0.8333, 0.5, 0.2353], ["H", 0.0, 0.8333, 0.2353], ["H", 1.0, 0.3333, 0.2353], ["O", 0.5226, 0.7364, 0.8127], ["O", 0.4722, 0.7247, 0.6682], ["Ca", 0.31, 0.4428, 0.9377], ["Ca", 0.2624, 0.3922, 0.6635], ["Ca", 0.5917, 0.9415, 0.888], ["Al", 0.95, 0.9445, 0.8009], ["Ca", 0.2473, 0.6754, 0.7499], ["O", 0.1675, 0.64, 0.9192], ["O", 0.085, 0.6316, 0.8412], ["Ca", 0.1723, 0.6883, 0.6083], ["Ca", 0.2139, 0.3839, 0.7279], ["Al", 0.8448, 0.3399, 0.9508], ["O", 0.6379, 0.4296, 0.6385], ["Al", 0.0217, 0.4726, 0.7119], ["O", 0.3901, 0.8868, 0.628], ["Ca", 0.7839, 0.6499, 0.6501], ["O", 0.5746, 0.1486, 0.8986], ["Ca", 0.4242, 0.0301, 0.5954], ["Al", 0.0547, 0.0099, 0.7545], ["N", 0.7228, 0.6166, 0.6935], ["N", 0.1597, 0.9736, 0.8993], ["O", 0.6644, 0.7839, 0.8653], ["N", 0.0132, 0.4217, 0.7464], ["N", 0.8111, 0.6366, 0.586], ["N", 0.8177, 0.9673, 0.8159], ["Ca", 0.9724, 0.2253, 0.773], ["O", 0.355, 0.82, 0.8832], ["O", 0.2879, 0.5089, 0.8938], ["O", 0.2512, 0.9321, 0.8385], ["N", 0.1745, 0.5099, 0.6936], ["Ca", 0.9929, 0.8353, 0.6022], ["O", 0.3686, 0.5498, 0.7551], ["Al", 0.0152, 0.0267, 0.6594], ["N", 0.9862, 0.1287, 0.8987], ["Al", 0.6586, 0.8565, 0.8348], ["Al", 0.6677, 0.6569, 0.5948], ["O", 0.1516, 0.7866, 0.9654], ["O", 0.0263, 0.84, 0.8082], ["Ca", 0.4589, 0.7102, 0.6229], ["Ca", 0.3528, 0.9869, 0.7193], ["N", 0.9944, 0.5607, 0.74], ["O", 0.2829, 0.8085, 0.6854], ["Ca", 0.869, 0.0313, 0.9403], ["Ca", 0.8905, 0.8818, 0.8829], ["O", 0.0691, 0.1543, 0.7371], ["Al", 0.6337, 0.9589, 0.7284], ["N", 0.5381, 0.5437, 0.9566], ["O", 0.8986, 0.2977, 0.6345], ["O", 0.8514, 0.195, 0.9637], ["Ca", 0.7511, 0.5582, 0.9352], ["Ca", 0.4927, 0.2539, 0.9324], ["Al", 0.1558, 0.6405, 0.953], ["Ca", 0.4691, 0.3559, 0.6073], ["O", 0.6689, 0.0278, 0.697], ["O", 0.8872, 0.8697, 0.7681], ["O", 0.6071, 0.9805, 0.8454], ["Ca", 0.1179, 0.7534, 0.8882], ["N", 0.6966, 0.3588, 0.9601], ["O", 0.6557, 0.8152, 0.7296], ["Ca", 0.1717, 0.973, 0.945], ["Ca", 0.7972, 0.4265, 0.607], ["Ca", 0.206, 0.1305, 0.703], ["O", 0.3096, 0.156, 0.586], ["O", 0.7153, 0.0772, 0.757], ["Ca", 0.3306, 0.5416, 0.7969], ["O", 0.8434, 0.9871, 0.6542], ["O", 0.6106, 0.276, 0.5841], ["Ca", 0.3667, 0.0371, 0.8757], ["Ca", 0.9926, 0.4962, 0.6576], ["O", 0.9501, 0.7452, 0.8609], ["Al", 0.5404, 0.0558, 0.7638], ["O", 0.8633, 0.355, 0.9169], ["Ca", 0.9633, 0.6921, 0.7737], ["Ca", 0.3913, 0.8467, 0.8244], ["Al", 0.2924, 0.6629, 0.6742], ["O", 0.3755, 0.3723, 0.7002], ["O", 0.4586, 0.0139, 0.7934], ["O", 0.3896, 0.1043, 0.6801], ["O", 0.1887, 0.8581, 0.5843], ["O", 0.1119, 0.0172, 0.632], ["O", 0.2405, 0.3025, 0.6208], ["Ca", 0.1982, 0.8997, 0.6563], ["Ca", 0.4927, 0.9713, 0.6675], ["O", 0.0056, 0.9916, 0.9644], ["Ca", 0.7963, 0.008, 0.6109], ["O", 0.0314, 0.3591, 0.8114], ["O", 0.3551, 0.1387, 0.9648], ["O", 0.6712, 0.8634, 0.9637], ["O", 0.2943, 0.6224, 0.9647], ["Al", 0.6032, 0.7216, 0.9423], ["O", 0.4636, 0.8999, 0.7429], ["N", 0.1508, 0.9248, 0.744], ["Ca", 0.2564, 0.0131, 0.7931], ["O", 0.0118, 0.4902, 0.5857], ["O", 0.8654, 0.3738, 0.6942], ["O", 0.0362, 0.9168, 0.6817], ["O", 0.8899, 0.5214, 0.804], ["O", 0.6767, 0.4455, 0.8954], ["O", 0.6952, 0.769, 0.6206], ["Al", 0.7273, 0.3125, 0.8934], ["O", 0.5374, 0.1814, 0.7437], ["O", 0.2062, 0.6508, 0.7938], ["O", 0.9993, 0.493, 0.9645], ["N", 0.0008, 0.0634, 0.5863], ["O", 0.0879, 0.1899, 0.6748], ["O", 0.3077, 0.2684, 0.9149], ["O", 0.4912, 0.7319, 0.9181], ["Al", 0.1651, 0.1384, 0.6052], ["Ca", 0.8345, 0.5198, 0.8468], ["Ca", 0.0799, 0.3608, 0.6086], ["Al", 0.079, 0.792, 0.8364], ["Al", 0.3267, 0.6766, 0.9029], ["Ca", 0.5549, 0.5939, 0.8892], ["O", 0.7416, 0.7482, 0.9199], ["Al", 0.1533, 0.1354, 0.9014], ["Ca", 0.5624, 0.3576, 0.6808], ["Ca", 0.6716, 0.8448, 0.7759], ["Ca", 0.9522, 0.743, 0.7114], ["Ca", 0.8234, 0.1739, 0.8338], ["Ca", 0.7664, 0.3271, 0.7367], ["O", 0.0053, 0.685, 0.6365], ["N", 0.6551, 0.9954, 0.5737], ["O", 0.2235, 0.5726, 0.6408], ["Al", 0.0504, 0.5281, 0.8112], ["Ca", 0.6951, 0.8249, 0.6844], ["N", 0.4881, 0.5524, 0.5862], ["Ca", 0.0335, 0.3578, 0.8902], ["Ca", 0.8749, 0.1861, 0.6753], ["O", 0.0988, 0.0942, 0.7872], ["O", 0.8254, 0.3275, 0.8647], ["Ca", 0.5383, 0.58, 0.7219]]}, "definitions": "The barrier for holes is the channel's valence edge less the insulator's, and that for electrons is the insulator's conduction edge less the channel's. By our own rule, the glass's valence edge passes over one filled level for every 20 anions, which in oxides usually puts it 0.2 to 0.7 eV under the highest, and with nitrogen can put it further. Its conduction edge passes over up to as many empty levels that are spread over fewer than ten atoms.", "run_times": ["r²SCAN and HSE06 on the channel's crystal (4 atoms): 11 s on 16 vCPUs (Intel Xeon).", "melt, quench and vibrations of the glass with PET-MAD, 6 runs (117 atoms): 1,423 to 1,613 s each on 4 vCPUs (AMD EPYC).", "r²SCAN relaxation of the glass in the DFT code, 6 runs (117 atoms): 205 to 832 s each on 16 vCPUs (AMD EPYC, Intel Xeon).", "levels of the glass in the DFT code, once with HSE06 and twice with dielectric-dependent PBE0, 6 runs (117 atoms): 397 to 1,168 s each on 16 vCPUs (Intel Xeon).", "melt and quench of the insulator on the channel with PET-MAD, 10 runs (299 atoms): 683 to 2,043 s each on 16 vCPUs (AMD EPYC).", "r²SCAN relaxation of the stack in the DFT code, 10 runs (389 atoms): 645 to 1,623 s each on 16 vCPUs (AMD EPYC, Intel Xeon)."]}